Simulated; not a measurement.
{"formula": "LuMnInSe3", "space_group": "Cmcm", "property": "magnetic ground state among collinear orders", "method": {"name": "r²SCAN+rVV10", "program": "dft", "known_error": "On insulators without a U in our tests, it told rightly whether a magnet has a net moment or is an antiferromagnet in 124 of 135, missed measured ordered moments by 0.4 μB on average, and gave an order to 9 of 22 that really have none. Its competing phases and elements may have used any of our builds. Put on one zero, their energies agreed within 0.13 meV per atom in nine of ten, but about one magnetic run in fifty ended in another state."}, "notes": ["The moments are spins alone, and a site's is that within a sphere whose radius is about 0.4 of its atom's shortest bond.", "Without a U, the gap in r²SCAN+rVV10 of a compound with moments on an open d shell can be several times too narrow."], "caution": "Some of these results are doubtful; see the notes after them.", "values": {"magnetic_order": "antiferromagnetic", "kind_of_order_is_decided_in_this_method": true, "net_moment_μB_per_formula_unit": 0.0, "site_moments_μB": {"Mn": [4.08, -4.08]}, "list_of_orders": [{"order": "the ground state's order (spins opposed in all of the Mn–Mn pairs at 4.05 Å, none at 5.62 Å and half at 7.30 Å)", "energy_meV_per_magnetic_atom": -81}, {"order": "spins opposed in all of the Mn–Mn pairs at 4.05 Å, half at 5.62 Å and half at 7.30 Å", "energy_meV_per_magnetic_atom": -69}, {"order": "spins opposed in all of the Mn–Mn pairs at 4.05 Å, all at 5.62 Å and half at 7.30 Å", "energy_meV_per_magnetic_atom": -57}, {"order": "spins opposed in none of the Mn–Mn pairs at 4.05 Å, all at 5.62 Å and all at 7.30 Å", "energy_meV_per_magnetic_atom": -48}, {"order": "parallel spins", "energy_meV_per_magnetic_atom": 0}]}, "structure": {"cell": {"a": 4.031, "b": 14.093, "c": 10.789}, "sites": [["Lu", "4a", 0, 0, 0], ["Mn", "4c", 0, 0.4501, 0.25], ["In", "4c", 0, 0.7429, 0.25], ["Se", "4c", 0, 0.0606, 0.25], ["Se", "8f", 0, 0.3664, 0.049]], "relaxed_in": "r²SCAN+rVV10", "starting_structure": "a calculated one from the Open Quantum Materials Database"}, "ground_state": {"method": "r²SCAN+rVV10", "program": "dft", "energy_above_hull_meV_per_atom": 64}, "notes_on_the_results": {"notes": ["By their coarse meshes of k-points, the list's energies can be several meV off.", "Spins are opposed in all of the Mn–Mn pairs at 4.03 Å and in none at 5.57 Å. The spins form alternating (110) layers, 3.9 Å apart.", "This is the lowest state found from nine collinear starts. The list's distances and energies, per Mn, are from rougher runs with fewer k-points, on the structure relaxed from parallel spins. With the two compared states relaxed and with the full k-points, this state lies 86 meV per Mn below parallel spins. The list leaves out further states, from −45 up."]}}